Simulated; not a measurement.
{"formula": "Cs2NiAuBr6", "space_group": "I4/mmm", "property": "effective masses", "method": {"name": "r²SCAN+U+rVV10 without spin–orbit coupling or phonons, as the bare bands' conductivity masses, averaged over each edge's carriers at 300 K", "program": "The DFT code and BoltzTraP2 26.3.1", "known_error": "We have no test on magnets, whose masses depend strongly on the functional and the U."}, "notes": ["A carrier's mass is the harmonic mean over directions.", "The distance to the next band is the least at one k-point, among the states within 0.1 eV of the edge.", "The moments are held in their order, which a real crystal may have lost at 300 K. Another order, even of nearly the same energy, can halve or double a heavy mass.", "Values are capped at 50 mₑ. A heavier mass is only rough, and the interpolation's noise can make it far too light.", "These masses can depend strongly on the U, and with the same U two codes differed by a quarter in one of our tests. Real carriers in such a crystal may hop as small polarons, which are left out.", "The remaining notes are on the crystal's structure and ground state.", "In our tests on five chlorides and bromides, the gap in r²SCAN with a U was up to 1.5 eV too narrow.", "r²SCAN+U+rVV10 can choose the wrong magnetic order, or give one to a crystal that really has none."], "caution": "Some of these results are doubtful; see the notes after them.", "structure": {"cell": {"a": 7.408, "c": 11.156}, "sites": [["Cs", "4d", 0, 0.5, 0.25], ["Ni", "2a", 0, 0, 0], ["Au", "2b", 0, 0, 0.5], ["Br", "4e", 0, 0, 0.2152], ["Br", "8h", 0.2547, 0.2547, 0]], "relaxed_in": "r²SCAN+U+rVV10 (U = 2.4 eV on Ni)", "starting_structure": "a calculated one from the Open Quantum Materials Database"}, "values": {"electron_mass_mₑ": 1.7, "electron_masses_by_direction_mₑ": {"in the ab plane": 1.4, "along c": 3.9}, "electron_density_of_states_mass_mₑ": 5.1, "effective_density_of_conduction_states_at_300_K_per_cm3": 2.9e+20, "distance_to_the_next_conduction_band_of_its_spin_eV": 0.5, "hole_mass_mₑ": 0.47, "hole_masses_by_direction_mₑ": {"in the ab plane": 0.31, "along c": "over 50"}, "hole_density_of_states_mass_mₑ": 1.7, "effective_density_of_valence_states_at_300_K_per_cm3": 5.5e+19, "distance_to_the_next_valence_band_of_its_spin_eV": 0.62}, "ground_state": {"method": "r²SCAN+U+rVV10", "program": "dft", "energy_above_hull_meV_per_atom": 78, "magnetic_order": "antiferromagnetic"}, "notes_on_the_results": {"notes": ["Holes: 0.31 mₑ in the ab plane and 240 along c, with a harmonic mean of 0.47. Their density-of-states mass, with all bands and valleys, is 1.69 mₑ. At the edge's own wavevector, the next band of its spin lies 0.87 eV lower. Among the states within 0.1 eV of the edge, that vertical distance falls to about 0.62 eV.", "HSE06 puts a band edge in another valley, so the masses may differ from these.", "The gap of these bands, 0.45 eV, is well under HSE06's, 1.00, but HSE06 can overstate the gaps of such compounds, so either may be the nearer.", "The real crystal may be a metal, without these band edges.", "The magnetic cell is twice as large as the crystal's primitive cell. That folds the bands, so the next band can be the same one, brought from another wavevector."]}, "run_times": {"this_property": ["r²SCAN+U+rVV10 single point with band energies, 6 runs (20 atoms, 64 k-points, spin-polarised): from 32 s (bands at 18 k-points) to 4.1 min (bands at 320 k-points) on 16 vCPUs (Intel Xeon), summing to 13 min.", "BoltzTraP2, band interpolation and Boltzmann transport (20 atoms, 4 bands, 591 irreducible k-points): 9 s on 4 vCPUs (AMD EPYC).", "Together these used 3.4 vCPU-hours."]}}